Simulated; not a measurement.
{"material": "amorphous SiO₂/largely crystalline HfO₂ with an oxide layer of 50% Ga and 50% Sr", "family": "dipole layers between amorphous silica and largely crystalline hafnia", "design": {"dopant": "Sr", "codopant": "Ga", "share": 50}, "added_cations_1e14_per_cm2": {"Ga": 3.63, "Sr": 3.63}, "method": "Learned potentials made this structure. NEP89 quenched the two films, and PET-MAD relaxed them, and then, with every mass set to 25 u, melted the middle of the stack at 5000 K, held it at 3200 K for 4.5 ps, cooled it to 1400 K in 9 ps and then to 100 K, and relaxed it. r²SCAN at 500 eV (PAW, Γ point, dipole correction) then relaxed it for up to 12 steps, towards 0.12 eV/Å. Atoms tagged 0 stayed where the potentials put them, and those tagged 2 moved as one body. The undoped stacks' and crystalline oxides' values were calculated beforehand in the DFT code, with the same PAW files. A threshold shift is the vacuum step of a blank, which is the same stack with a layer of HfO₂, less this stack's.", "check_against_measurements": "This method missed its check: for six elements, differences between mean shifts were 0.32 V off, where 0.25 was allowed and predicting no change gives 0.44. That supports a large change's direction, and not its size. The other quantities are unchecked. No measured shift was compared for Ga. Measured with Sr alone, in other stacks: the most negative of five caps of unknown dose (Kirsch et al., Applied Physics Letters, 2008), whose shifts were 0.25 to 0.6 V in size (Sivasubramani et al., VLSI Symposium 2007).", "limits": "There is no silicon channel, gate metal or fixed charge, and the layer was put at the interface by hand. The potentials have no explicit long-range electrostatics. PET-MAD's energies favour large dipoles more than r²SCAN's do, so it probably exaggerates differences between layers. The slab's free faces can set its gap. The melt's height is fixed by an assumed volume for each oxide, which the added thickness mostly repeats.", "note": "This is one small glass. Its step scatters from glass to glass by 0.6 to 1.2 V, depending on the layer, so only the mean of many is a prediction. A state's shares are as the DFT code divides it among the atoms, and another division would give other shares.", "zero_of_the_shifts": "The blank only adds HfO₂ to HfO₂, which should shift nothing, yet its vacuum step lies 0.26 ± 0.05 V from that of the stack with no layer, for an unknown cause. So the zero of these shifts is unsure by about that much, and those from the blank were mostly more negative than the measured ones.", "threshold_shift_of_all_cells_V": {"mean": -0.615, "standard_error": 0.08, "cells": 128, "mean_from_the_stack_with_no_layer": -0.35}, "r2SCAN": {"vacuum_step_hafnia_less_silica_eV": -0.923, "slab_gap_eV": 3.648, "highest_filled_state_shares": {"O": 0.94, "Si": 0.0, "Hf": 0.0, "Ga": 0.03, "Sr": 0.02}, "lowest_empty_state_shares": {"O": 0.59, "Si": 0.04, "Hf": 0.07, "Ga": 0.24, "Sr": 0.06}, "threshold_shift_V": -0.626, "largest_force_left_eV_per_angstrom": 0.079, "dopants": {"Ga": {"effective_coordination_number": 3.92, "oxygen_bond_angstrom": 1.85, "share_of_its_oxygens_on_Si": 0.47, "share_of_its_oxygens_on_Hf": 0.47}, "Sr": {"effective_coordination_number": 5.02, "oxygen_bond_angstrom": 2.51, "share_of_its_oxygens_on_Si": 0.5, "share_of_its_oxygens_on_Hf": 0.39}}, "Si_O_Si_bridges": 43, "oxygens_on_one_Si": 10, "O_O_bonds": 0}, "structure_from_the_learned_potentials": {"cell_angstrom": [10.5, 10.5, 29.0], "elements": "O O Si O O O O O O O Si O O O Si Si O O Si Si O O Si Si O O Si O Si Si O Si Si Si Si Si O Si Si O Si O Si O O O O O Si O O O O O O Si O O O O O O O Si O O Si O O O O O Hf O O Hf O O O O O Hf Hf Hf O Hf O O O O Hf O O O Hf O O Hf Hf O O O O O O O Hf O O O Hf Hf Hf O O O O O O O O Hf O O O Hf Hf Hf O Hf O Hf O O Hf O O O O Hf Hf Hf O O Ga Ga O O Sr O O Ga O O O Ga O O Sr Sr O Sr", "tags": "010111010010110100001001011111000111000000000101000011110111110111111000211212212211112222212211112211211212211121122121221121121222211211221221111111111111111111", "positions_angstrom": [[8.918, 8.432, 8.439], [3.311, 0.085, 12.206], [9.775, 1.052, 7.205], [8.068, 10.181, 10.234], [1.338, 0.753, 13.686], [5.665, 0.218, 11.134], [4.837, 8.443, 8.037], [10.311, 7.438, 13.528], [6.283, 1.078, 8.652], [0.777, 1.049, 6.618], [4.756, 6.694, 11.554], [5.702, 6.305, 5.608], [9.732, 8.287, 11.073], [4.789, 6.588, 9.974], [7.134, 6.383, 6.48], [1.66, 10.4, 12.344], [3.78, 4.45, 5.353], [2.109, 9.531, 5.493], [1.842, 8.138, 6.334], [5.511, 2.351, 8.007], [8.344, 2.514, 19.572], [2.535, 3.349, 7.307], [4.111, 5.93, 6.004], [8.558, 3.405, 10.499], [6.579, 3.515, 7.784], [1.528, 8.786, 12.267], [0.361, 1.558, 10.034], [6.827, 3.797, 13.869], [0.135, 7.269, 15.151], [8.474, 8.569, 9.985], [4.159, 5.885, 7.628], [8.142, 3.76, 7.506], [2.794, 3.078, 8.876], [0.571, 1.303, 15.046], [2.157, 5.048, 11.395], [0.405, 7.614, 12.003], [8.94, 2.442, 6.906], [2.239, 0.499, 6.191], [9.228, 8.556, 6.848], [8.087, 7.658, 6.079], [5.133, 6.892, 8.471], [8.111, 5.044, 6.481], [3.501, 2.99, 6.042], [4.367, 2.756, 9.076], [4.866, 2.257, 6.532], [0.74, 0.46, 11.153], [2.849, 6.98, 5.685], [8.134, 4.493, 11.616], [3.508, 9.333, 8.366], [3.264, 0.193, 7.472], [6.653, 6.576, 8.023], [2.259, 8.384, 7.903], [7.262, 7.774, 10.582], [3.355, 6.057, 11.994], [0.946, 6.228, 11.353], [4.367, 9.738, 11.274], [0.204, 7.961, 6.391], [2.454, 4.389, 9.888], [7.437, 2.208, 10.646], [5.881, 5.815, 12.283], [4.822, 8.32, 11.96], [4.04, 10.115, 15.446], [8.663, 4.085, 9.017], [6.89, 0.769, 10.14], [3.515, 9.604, 9.93], [10.029, 2.752, 10.755], [7.189, 5.0, 12.843], [1.79, 1.938, 9.39], [0.57, 2.944, 15.212], [9.102, 10.183, 6.596], [2.8, 1.732, 5.26], [9.939, 0.973, 8.825], [10.316, 7.94, 23.313], [6.267, 4.321, 17.91], [5.057, 2.45, 19.682], [6.815, 2.692, 23.316], [1.541, 5.051, 20.069], [1.568, 3.985, 23.688], [3.315, 1.217, 21.926], [5.074, 10.162, 20.006], [10.314, 9.191, 21.73], [3.316, 2.691, 23.314], [6.393, 3.779, 15.91], [10.449, 8.885, 19.664], [10.258, 2.23, 17.985], [8.809, 6.388, 18.379], [8.566, 1.546, 23.74], [3.315, 6.468, 21.928], [6.817, 6.467, 21.928], [8.564, 9.235, 23.688], [8.566, 5.355, 22.215], [8.559, 10.361, 20.112], [10.316, 6.469, 21.924], [1.564, 1.544, 23.738], [1.458, 1.045, 18.399], [8.612, 5.078, 19.919], [3.422, 7.372, 17.963], [10.262, 3.589, 19.584], [3.316, 7.941, 23.315], [5.065, 1.545, 23.739], [1.528, 10.33, 20.104], [0.721, 5.739, 15.448], [10.315, 1.218, 21.927], [3.012, 2.212, 18.027], [2.847, 9.925, 17.976], [5.066, 6.795, 23.74], [5.108, 6.16, 18.241], [6.815, 9.19, 21.731], [10.315, 3.942, 21.733], [6.87, 10.476, 14.052], [6.832, 8.914, 19.575], [8.625, 0.891, 18.353], [6.817, 7.94, 23.315], [3.307, 4.905, 18.051], [1.441, 2.52, 19.932], [5.061, 3.986, 23.688], [8.562, 3.987, 23.69], [1.736, 7.754, 19.938], [6.816, 1.218, 21.928], [5.093, 5.096, 20.049], [8.568, 6.794, 23.74], [5.065, 0.104, 22.215], [0.037, 7.398, 18.189], [10.234, 10.18, 18.148], [3.315, 3.941, 21.73], [3.28, 3.499, 19.54], [6.608, 3.581, 19.722], [1.564, 0.105, 22.212], [0.053, 4.864, 17.966], [5.065, 5.355, 22.215], [5.065, 9.235, 23.688], [8.564, 0.106, 22.215], [6.815, 3.94, 21.732], [1.288, 8.288, 15.625], [3.463, 8.866, 19.596], [1.564, 9.235, 23.686], [5.93, 5.822, 15.839], [1.456, 0.692, 16.246], [3.316, 9.189, 21.73], [10.316, 2.691, 23.316], [1.748, 6.298, 18.504], [1.565, 5.355, 22.215], [1.564, 6.795, 23.74], [6.987, 7.098, 17.968], [10.238, 4.287, 16.18], [7.866, 0.826, 15.178], [7.425, 1.927, 16.558], [8.64, 7.828, 19.796], [2.727, 4.351, 14.706], [9.143, 7.408, 15.896], [5.185, 7.682, 19.657], [7.697, 6.314, 15.499], [8.457, 4.753, 16.298], [9.612, 0.649, 15.035], [7.078, 10.116, 17.983], [2.497, 9.571, 16.123], [7.92, 6.192, 13.677], [2.018, 3.956, 12.531], [7.576, 8.476, 12.828], [4.918, 0.877, 17.504], [4.71, 2.91, 15.553], [4.781, 1.138, 13.888]]}, "structure_after_r2SCAN": {"cell_angstrom": [10.5, 10.5, 29.0], "elements": "O O Si O O O O O O O Si O O O Si Si O O Si Si O O Si Si O O Si O Si Si O Si Si Si Si Si O Si Si O Si O Si O O O O O Si O O O O O O Si O O O O O O O Si O O Si O O O O O Hf O O Hf O O O O O Hf Hf Hf O Hf O O O O Hf O O O Hf O O Hf Hf O O O O O O O Hf O O O Hf Hf Hf O O O O O O O O Hf O O O Hf Hf Hf O Hf O Hf O O Hf O O O O Hf Hf Hf O O Ga Ga O O Sr O O Ga O O O Ga O O Sr Sr O Sr", "tags": "010111010010110100001001011111000111000000000101000011110111110111111000211212212211112222212211112211211212211121122121221121121222211211221221111111111111111111", "positions_angstrom": [[8.918, 8.432, 8.439], [3.308, 0.014, 12.154], [9.775, 1.052, 7.205], [8.058, 10.173, 10.212], [1.306, 0.675, 13.554], [5.643, 0.213, 11.093], [4.837, 8.443, 8.037], [10.25, 7.305, 13.349], [6.283, 1.078, 8.652], [0.777, 1.049, 6.618], [4.747, 6.654, 11.541], [5.702, 6.305, 5.608], [9.776, 8.281, 10.975], [4.778, 6.585, 9.961], [7.134, 6.383, 6.48], [1.669, 10.309, 12.247], [3.78, 4.45, 5.353], [2.109, 9.531, 5.493], [1.842, 8.138, 6.334], [5.511, 2.351, 8.007], [8.356, 2.157, 19.348], [2.535, 3.349, 7.307], [4.111, 5.93, 6.004], [8.574, 3.404, 10.504], [6.579, 3.515, 7.784], [1.539, 8.698, 12.19], [0.369, 1.54, 10.024], [6.843, 3.656, 13.743], [0.069, 7.191, 14.983], [8.464, 8.563, 9.976], [4.159, 5.885, 7.628], [8.142, 3.76, 7.506], [2.794, 3.078, 8.876], [0.575, 1.184, 14.929], [2.168, 5.028, 11.367], [0.418, 7.544, 11.876], [8.94, 2.442, 6.906], [2.239, 0.499, 6.191], [9.228, 8.556, 6.848], [8.087, 7.658, 6.079], [5.133, 6.892, 8.471], [8.111, 5.044, 6.481], [3.501, 2.99, 6.042], [4.367, 2.756, 9.076], [4.866, 2.257, 6.532], [0.746, 0.372, 11.062], [2.849, 6.98, 5.685], [8.187, 4.508, 11.624], [3.508, 9.333, 8.366], [3.264, 0.193, 7.472], [6.653, 6.576, 8.023], [2.259, 8.384, 7.903], [7.29, 7.756, 10.632], [3.314, 6.089, 11.968], [0.937, 6.161, 11.223], [4.391, 9.674, 11.254], [0.204, 7.961, 6.391], [2.472, 4.382, 9.866], [7.444, 2.209, 10.65], [5.801, 5.618, 12.166], [4.846, 8.272, 11.953], [4.069, 9.958, 15.158], [8.663, 4.085, 9.017], [6.891, 0.769, 10.138], [3.511, 9.554, 9.928], [10.037, 2.725, 10.763], [7.142, 4.948, 12.805], [1.796, 1.937, 9.391], [0.548, 2.818, 15.076], [9.102, 10.183, 6.596], [2.8, 1.732, 5.26], [9.939, 0.973, 8.825], [10.319, 7.552, 23.073], [6.398, 4.117, 17.745], [5.095, 2.111, 19.396], [6.819, 2.304, 23.075], [1.562, 4.686, 19.816], [1.572, 3.597, 23.447], [3.319, 0.829, 21.685], [5.067, 9.813, 19.781], [10.317, 8.803, 21.489], [3.319, 2.303, 23.073], [6.391, 3.61, 15.753], [10.416, 8.516, 19.419], [10.299, 1.864, 17.813], [8.781, 5.986, 18.176], [8.569, 1.158, 23.499], [3.319, 6.08, 21.687], [6.82, 6.079, 21.687], [8.568, 8.847, 23.447], [8.569, 4.967, 21.974], [8.578, 10.002, 19.861], [10.32, 6.081, 21.683], [1.568, 1.156, 23.497], [1.498, 0.711, 18.213], [8.621, 4.71, 19.726], [3.371, 7.047, 17.718], [10.291, 3.214, 19.366], [3.319, 7.553, 23.074], [5.069, 1.157, 23.499], [1.561, 9.929, 19.863], [0.673, 5.667, 15.32], [10.318, 0.83, 21.686], [3.038, 1.894, 17.823], [2.907, 9.625, 17.716], [5.07, 6.407, 23.499], [5.07, 5.829, 17.932], [6.818, 8.802, 21.49], [10.318, 3.554, 21.493], [6.91, 10.489, 13.8], [6.825, 8.666, 19.332], [8.67, 0.561, 18.113], [6.82, 7.552, 23.074], [3.307, 4.577, 17.762], [1.476, 2.16, 19.741], [5.065, 3.598, 23.448], [8.566, 3.599, 23.449], [1.722, 7.397, 19.681], [6.819, 0.83, 21.687], [5.053, 4.738, 19.8], [8.571, 6.406, 23.499], [5.069, -0.284, 21.974], [-0.018, 7.017, 17.968], [10.266, 9.822, 17.922], [3.319, 3.553, 21.489], [3.309, 3.18, 19.305], [6.634, 3.236, 19.498], [1.568, -0.283, 21.972], [0.029, 4.51, 17.749], [5.069, 4.967, 21.975], [5.068, 8.847, 23.447], [8.568, -0.282, 21.974], [6.819, 3.552, 21.491], [1.266, 8.187, 15.373], [3.448, 8.523, 19.324], [1.567, 8.847, 23.445], [5.663, 5.553, 15.752], [1.489, 0.514, 16.068], [3.319, 8.801, 21.49], [10.319, 2.303, 23.075], [1.718, 5.955, 18.265], [1.568, 4.967, 21.975], [1.568, 6.407, 23.499], [7.055, 6.819, 17.461], [10.184, 4.197, 15.918], [7.886, 0.802, 14.962], [7.438, 1.795, 16.402], [8.555, 7.471, 19.53], [2.834, 4.326, 14.701], [9.084, 7.419, 15.635], [5.258, 7.363, 19.276], [7.497, 6.345, 15.595], [8.427, 4.723, 16.161], [9.618, 0.509, 14.946], [7.087, 9.848, 17.726], [2.533, 9.405, 15.841], [7.666, 6.169, 13.74], [2.07, 3.94, 12.512], [7.816, 8.436, 12.887], [4.951, 0.608, 17.237], [4.722, 2.719, 15.437], [4.815, 1.122, 13.68]]}, "run_times": ["melt and quench of 2 cells with the learned potential PET-MAD, 64 runs (162 atoms): 2,303 to 5,479 s each on 4 vCPUs (AMD EPYC, Intel Xeon).", "r²SCAN relaxation, 128 runs (162 atoms): 106 to 926 s each on 16 vCPUs (AMD EPYC, Intel Xeon).", "HSE06 single point, 4 runs (162 atoms): 407 to 569 s each on 16 vCPUs (AMD EPYC)."]}